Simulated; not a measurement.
{"formula": "CrNi12In3", "space_group": "P4/mmm", "property": "plasma frequency and Fermi velocity", "method": {"name": "r²SCAN", "program": "The DFT code and BoltzTraP2 26.3.1", "known_error": "In our tests on 28 metals, its plasma frequencies missed the measured ones by 13% in the median and were mostly too high, most of all in the magnets Fe and FeSn, at 1.7 and 2.6 times the measured."}, "notes": ["BoltzTraP2 interpolated the bands from 275 irreducible k-points. The sums over the Fermi surface are at 300 K, without spin–orbit coupling. The plasma frequency is Drude's, unscreened. All electrons are taken to have one mean free path λ, which isn't calculated. Correlations that make electrons heavier are left out.", "These are the figures of the magnetic order that is given, and can change much with that order.", "The remaining notes are on the crystal's structure and ground state.", "r²SCAN puts the magnetic metals Cr, Fe and Co too low in energy beside many of their compounds, so one that has been made can seem unstable, most of all where that element is among its competing phases.", "r²SCAN can give a metal moments that are too large, or that the real one lacks, and can choose the wrong order."], "values": {"plasma_frequency_eV": 2.71, "rms_fermi_velocity_1e5_m_per_s": 2.07, "resistivity_times_mean_free_path_1e-16_ohm_m2": 19.1, "lowest_plasma_frequency_eV": 2.2, "highest_plasma_frequency_eV": 2.93, "resistivity_times_mean_free_path_along_best_axis_1e-16_ohm_m2": 16.3, "resistivity_times_mean_free_path_along_worst_axis_1e-16_ohm_m2": 28.8, "spin_polarisation_of_current_percent": 46}, "structure": {"cell": {"a": 3.657, "c": 14.585}, "sites": [["Cr", "1a", 0, 0, 0], ["Ni", "1c", 0.5, 0.5, 0], ["Ni", "1d", 0.5, 0.5, 0.5], ["Ni", "2h", 0.5, 0.5, 0.2429], ["Ni", "4i", 0, 0.5, 0.1138], ["Ni", "4i", 0, 0.5, 0.3718], ["In", "1b", 0, 0, 0.5], ["In", "2g", 0, 0, 0.2439]], "relaxed_in": "r²SCAN", "starting_structure": "a guess, made by putting other elements into a structure that a learned potential had relaxed, and scaling its cell"}, "ground_state": {"method": "r²SCAN", "program": "dft", "energy_above_hull_meV_per_atom": 59, "magnetic_order": "ferrimagnetic"}, "notes_on_the_results": {"notes": ["The plasma frequency is 2.93 eV in the ab plane and 2.20 along c, with a root mean square of 2.71.", "The resistivity times λ is 16.3 × 10⁻¹⁶ Ω m² in the ab plane and 28.8 along c, with a harmonic mean of 19.1.", "The mean plasma frequency is 2.31 eV for the majority spin and 1.40 eV for the minority spin, which add in squares. In these sums the two spins have 0.11 and 0.69 states per eV and atom, with root-mean-square velocities of 4.82 and 1.16 × 10⁵ m/s. With one relaxation time, the current's spin polarisation is 46%, in favour of the majority spin."]}, "run_times": {"this_property": ["r²SCAN single point with band energies, 7 runs (16 atoms, 1,176 k-points, spin-polarised): from 54 s (bands at 112 k-points) to 3.0 min (bands at 275 k-points) on 16 vCPUs, summing to 13 min.", "BoltzTraP2, band interpolation and Boltzmann transport, 3 runs (16 atoms): from 6 s (33 bands, 56 irreducible k-points) to 12 s (34 bands, 275 irreducible k-points) on 4 vCPUs (AMD EPYC), summing to 28 s.", "Together these used 3.4 vCPU-hours."]}}